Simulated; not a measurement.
{"series": "A free film of polar orthorhombic (Pca2₁) ZrO2 with (001) faces, 6 layers of cations thick, at its crystal's own lattice, with 4 × (H2O taken up) on each face of the cell", "what_changes": "what cancels the polarisation's bound charge", "about": "These values are gathered from the members' own records, and the series may have further members that aren't given here. A pair of members is compared in the methods that have both. The methods disagree on it if two put it in opposite orders, each by more than any stated margin, and it's otherwise too close to tell if one is within that margin. Signs are counted likewise. A percentage is null where the mean size is within the margin. Agreement between methods doesn't show that they're right.", "quantities": [{"quantity": "the film's energy over the compound's usual crystal, against free H2O at 0 K, in meV per cation", "methods_and_checks": [{"for": ["nothing"], "about": "Single points, in VASP unless another code is named, on r²SCAN+rVV10 structures that the learned potential PET-MAD searched, at 0 K with static nuclei. One-shot HSE06 is HSE06's energy and levels on r²SCAN+rVV10's orbitals, without self-consistency. r²SCAN+rVV10's adsorption energies of water, with no vibrations, against 10 heats measured on oxides' powders: 39% off on average (our mark is 25%), and 10 are too large in size; the changes between them are 59% off (mark 50%), and 26 of 33 go the right way. This missed our marks. r²SCAN+rVV10's adsorption energies of water and ammonia, with no vibrations, against 6 from thermal desorption off single faces of TiO2 and MgO: 24% off on average (our mark is 25%), and 5 are too large in size; the changes between them are 40% off (mark 50%), and 6 of 6 go the right way. This met our marks. r²SCAN+rVV10's surface energies with water, against 7 measured on powders: 62% off on average (our mark is 25%), and 0 are too large in size; the changes between them are 92% off (mark 50%), and 13 of 17 go the right way. This missed our marks. A search with twice the effort, from another seed, found a lower form, by over 0.02 J/m², in 3 of 34 films with an ending or moved ions that keep their phase. The largest gain was 0.09 J/m², or 8% of their mean surface energy. The records give the forms so found, but a film with no such start may have missed as much."}, {"for": ["1 × (H⁺ taken off on the polarisation's positive face and H⁺ added on its negative one)"], "about": "Single points, in VASP unless another code is named, on r²SCAN+rVV10 structures that the learned potential PET-MAD searched, at 0 K with static nuclei. One-shot HSE06 is HSE06's energy and levels on r²SCAN+rVV10's orbitals, without self-consistency. It hasn't been checked against measurements. A search with twice the effort, from another seed, found a lower form, by over 0.02 J/m², in 3 of 34 films with an ending or moved ions that keep their phase. The largest gain was 0.09 J/m², or 8% of their mean surface energy. The records give the forms so found, but a film with no such start may have missed as much."}], "members": [{"member": "nothing", "note": "It has left its phase, as it was cut. Some of its molecules are on no cation, and its levels depend on how those are turned, so they aren't compared.", "r²SCAN+rVV10": -256.0, "r²SCAN": -223.2, "PBEsol": -258.7, "LDA": -464.7, "one-shot HSE06": -159.7, "HSE06": -163.5}, {"member": "1 × (H⁺ taken off on the polarisation's positive face and H⁺ added on its negative one)", "note": "Some of its molecules are on no cation, and its levels depend on how those are turned, so they aren't compared.", "r²SCAN+rVV10": -259.5, "r²SCAN": -219.9, "PBEsol": -253.2, "LDA": -445.6, "one-shot HSE06": -134.2, "HSE06": -137.5}], "agreement": {"margin": 3.0, "all methods": {"on_each_member's_sign": {"agree": 2, "disagree": 0}, "on_each_pair's_order": {"agree": 0, "disagree": 1}}, "r²SCAN against r²SCAN+rVV10": {"on_each_member's_sign": {"agree": 2, "disagree": 0}, "on_each_pair's_order": {"agree": 0, "disagree": 1}, "mean_difference": 36.2, "mean_absolute_difference_as_percent_of_the_mean_size": 14.0, "mean_absolute_difference_in_changes_between_members_as_percent_of_their_mean_size": 194.3}, "PBEsol against r²SCAN+rVV10": {"on_each_member's_sign": {"agree": 2, "disagree": 0}, "on_each_pair's_order": {"agree": 0, "disagree": 1}, "mean_difference": 1.8, "mean_absolute_difference_as_percent_of_the_mean_size": 1.7, "mean_absolute_difference_in_changes_between_members_as_percent_of_their_mean_size": 257.1}, "LDA against r²SCAN+rVV10": {"on_each_member's_sign": {"agree": 2, "disagree": 0}, "on_each_pair's_order": {"agree": 0, "disagree": 1}, "mean_difference": -197.0, "mean_absolute_difference_as_percent_of_the_mean_size": 76.6, "mean_absolute_difference_in_changes_between_members_as_percent_of_their_mean_size": 645.7}, "one-shot HSE06 against r²SCAN+rVV10": {"on_each_member's_sign": {"agree": 2, "disagree": 0}, "on_each_pair's_order": {"agree": 0, "disagree": 1}, "mean_difference": 111.0, "mean_absolute_difference_as_percent_of_the_mean_size": 43.0, "mean_absolute_difference_in_changes_between_members_as_percent_of_their_mean_size": 828.6}, "HSE06 against r²SCAN+rVV10": {"on_each_member's_sign": {"agree": 2, "disagree": 0}, "on_each_pair's_order": {"agree": 0, "disagree": 1}, "mean_difference": 107.0, "mean_absolute_difference_as_percent_of_the_mean_size": 41.6, "mean_absolute_difference_in_changes_between_members_as_percent_of_their_mean_size": 842.9}}}]}